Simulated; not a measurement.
{"formula": "Sc6AgGa5", "space_group": "Cmmm", "property": "orbital make-up of the electronic states", "method": {"name": "r²SCAN, with Löwdin's projections of the states", "program": "our DFT code", "known_error": "In our tests on 61 crystals, our DFT code and VASP agreed within 0.05 eV on a centre and 1 point on a share nine times in ten, but another choice of orbitals often changes a share by 10 to 60% of itself, and typically moves a centre by 0.1 eV, or by 0.3 for an early metal's d and 0.7 for a metal's p."}, "notes": ["Our DFT code projects the states on free atoms' orbitals, made orthogonal by Löwdin's method, and our own script averages over energy, so counts and shares are approximate.", "A shell's centre is the mean energy of the middle 80% of its filled states, over all its element's atoms, and its marks are the means around their 10% and 90% points. Its count includes its share of the bonds, so a formally empty shell has one too.", "Energies are from the Fermi level, and states are counted down to −12 eV, or −17 for Sc 3d, Ga 4s and Ga 4p. A shell may have gaps between its marks, so its centre is a mean and needn't be a level. Weight in a distant band can pull a mark far out, and the centre too.", "Densities of states are of both spins, and are converged to about 5%, except beside narrow peaks and in dips. Those at the Fermi level are averaged over about 0.1 eV, so beside a steep edge they take in its tail.", "The rest of the states lies in shells that aren't named, such as most elements' outer s, or in no orbital, as between the atoms. Most metals' empty p shells aren't projected on, so their neighbours' counts and shares take in part of that weight.", "The d shell of Sc is wide enough to take in part of the neighbours' states, so its weight in the filled states and at the Fermi level can be too high."], "structure": {"cell": {"a": 4.751, "b": 14.287, "c": 6.687}, "sites": [["Sc", "4k", 0, 0, 0.2552], ["Sc", "8n", 0, 0.3312, 0.2498], ["Ag", "2b", 0.5, 0, 0], ["Ga", "2c", 0.5, 0, 0.5], ["Ga", "4i", 0, 0.16, 0], ["Ga", "4j", 0, 0.1659, 0.5]], "relaxed_in": "r²SCAN", "starting_structure": "a calculated one from the Alexandria database"}, "values": {"filled_shells": {"Sc 3d": {"electrons_per_atom": 1.9, "centre_eV": -1.9, "lower_mark_eV": -5.7, "upper_mark_eV": -0.2}, "Ag 4d": {"electrons_per_atom": 9.7, "centre_eV": -5.37, "lower_mark_eV": -5.6, "upper_mark_eV": -4.7}, "Ga 4s": {"electrons_per_atom": 1.2, "centre_eV": -6.66, "lower_mark_eV": -8.3, "upper_mark_eV": -3.5}, "Ga 4p": {"electrons_per_atom": 2.5, "centre_eV": -2.5, "lower_mark_eV": -5.9, "upper_mark_eV": -0.8}}, "states_at_the_fermi_level_per_eV_per_atom": 0.52, "mean_states_per_eV_per_atom_in_ranges_from_the_fermi_level": {"−1.5 to 0 eV": 0.51, "−0.3 to 0 eV": 0.58, "0 to 0.3 eV": 0.55, "0 to 1.5 eV": 0.99}, "shares_at_the_fermi_level_percent": {"Sc 3d": 77, "Ga 4p": 14, "Ga 4s": 2, "Ag 4d": 2, "the rest": 5}, "states_at_the_fermi_level_per_eV_per_atom_of_its_element": {"Sc 3d": 0.79, "Ag 4d": 0.11, "Ga 4s": 0.024, "Ga 4p": 0.18}}, "ground_state": {"method": "r²SCAN", "program": "our DFT code", "energy_above_hull_meV_per_atom": 34, "magnetic_order": "none"}, "notes_on_the_results": {"notes": ["Within 1.5 eV of the Fermi level the density of states, per eV and atom and averaged over about 0.1 eV, is highest (1.41) at +1.15 eV. Within 1.5 eV of the Fermi level it is lowest (0.44) at −1.20 eV."]}, "run_times": {"this_property": ["Our DFT code, r²SCAN single point with density of states (12 atoms, 384 k-points, 2,250-point k-mesh for the density of states): 43 s on 16 vCPUs (AMD EPYC)."]}}